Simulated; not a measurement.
{"material": "amorphous Sr₀.₇Ta₀.₃O₁.₄₅ on GaN", "family": "amorphous insulators on GaN and silicon carbide", "design": {"channel": "GaN", "host": "Sr", "guest": "Ta", "share": 0.3, "nitrogen": 0}, "what": "one periodic stack of amorphous Sr₀.₇Ta₀.₃O₁.₄₅ and GaN(0001), with two interfaces", "formula": "Ga120Sr28Ta12H18N120O67", "method": "Quenched from the melt with the learned potential PET-MAD, and partly relaxed in r²SCAN with the channel's inner planes held. The barriers use this stack's line-up, HSE06 edges for the channel, and dielectric-dependent PBE0 edges for the vibrating glass. The channel is two mirrored halves, whose backs are capped with hydrogen and face each other across a gap.", "check_against_measurements": {"summary": "Barriers for holes were compared with 18 photoemission values from three groups, mostly of simple oxides on GaN. A change of insulator within one group's values was 0.63 eV off, against 1.03 eV for predicting no change, but among the metal oxides alone it was hardly better than predicting no change. Barriers for electrons failed the same check (1.6 eV off, no better than no change), and oxynitrides, the interface's own dipole and the other properties are unchecked.", "properties": {"barrier for holes": {"bar": "missed, with an error in a change of 0.63 eV, where 0.5 was allowed and predicting no change gives 1.03", "least_change_taken_as_resolved": "0.65 eV"}}, "failed": {"barrier for electrons": "an error in a change of 1.63 eV, against a bar of 0.50 and 1.60 for predicting no change"}}, "known_limit": "Against 12 measured cases on GaN and SiC, ten of this method's conduction edges were within about 0.8 eV, as often high as low. MgO's was about 3 eV too low, and that of an oxide of Al and Ti 1.5 eV too high. So a change in the barrier for electrons between insulators was no better than predicting none.", "caveats": ["By our own rule, a cell is partly crystallised if its cations' strongest Bragg peak is over half a perfect crystal's. Glassy ones have 0.15 to 0.4 of it, and some lie between.", "The hybrid's gaps of these glasses can miss those of real films by about 2 eV either way. Silica's is 9.9 eV against a measured 8.9 (Afanas'ev and Stesmans, 2000), and MgO's barriers on GaN are 2.3 eV for holes and 0.1 for electrons, against a measured 1.2 and 2.8 (Supardan and colleagues, 2019)."], "quench_ps": 13.8, "partly_crystallised": false, "strongest_bragg_peak_of_the_cations": 0.254, "barriers_ev": {"electrons": 1.31, "holes": 1.031}, "r2scan_gap_at_one_k_point_ev": 2.177, "largest_force_left_ev_angstrom": 1.051, "structure_from_learned_potential": {"lattice_angstrom": [[9.567, 5.524, 0.0], [-9.567, 5.524, 0.0], [0.0, 0.0, 49.684]], "sites_fractional": [["Ga", 0.0077, 0.5041, 0.5684], ["Ga", 0.1665, 0.8402, 0.5673], ["Ga", 0.0076, 0.0113, 0.5655], ["Ga", 0.1887, 0.3323, 0.5635], ["Ga", 0.342, 0.6714, 0.5659], ["Ga", 0.3523, 0.1855, 0.5652], ["Ga", 0.4831, 0.4874, 0.5625], ["Ga", 0.6706, 0.8381, 0.5642], ["Ga", 0.5039, 0.026, 0.5643], ["Ga", 0.6559, 0.3202, 0.5617], ["Ga", 0.8123, 0.6457, 0.5662], ["Ga", 0.838, 0.1688, 0.5643], ["N", 0.1711, 0.6727, 0.554], ["N", 0.33, 0.0047, 0.552], ["N", 0.1743, 0.164, 0.5501], ["N", 0.3321, 0.507, 0.5494], ["N", 0.5054, 0.8489, 0.5542], ["N", 0.5081, 0.3425, 0.5482], ["N", 0.6547, 0.6627, 0.5526], ["N", 0.8374, 0.003, 0.5517], ["N", 0.6777, 0.1684, 0.5493], ["N", 0.8333, 0.4908, 0.5532], ["N", 0.9883, 0.8267, 0.555], ["N", 0.0123, 0.3349, 0.5551], ["Ga", 0.1673, 0.6677, 0.5139], ["Ga", 0.332, 0.0002, 0.5128], ["Ga", 0.1674, 0.1658, 0.5118], ["Ga", 0.3331, 0.5012, 0.5112], ["Ga", 0.5005, 0.8356, 0.5134], ["Ga", 0.5001, 0.3338, 0.5104], ["Ga", 0.6653, 0.666, 0.5127], ["Ga", 0.8344, 0.0007, 0.5125], ["Ga", 0.6679, 0.1662, 0.511], ["Ga", 0.8341, 0.499, 0.5132], ["Ga", 0.9985, 0.8325, 0.5142], ["Ga", 0.0021, 0.3343, 0.5136], ["N", 0.0, 0.5, 0.4996], ["N", 0.1667, 0.8333, 0.4996], ["N", 0.0, 0.0, 0.4996], ["N", 0.1667, 0.3333, 0.4996], ["N", 0.3333, 0.6667, 0.4996], ["N", 0.3333, 0.1667, 0.4996], ["N", 0.5, 0.5, 0.4996], ["N", 0.6667, 0.8333, 0.4996], ["N", 0.5, 0.0, 0.4996], ["N", 0.6667, 0.3333, 0.4996], ["N", 0.8333, 0.6667, 0.4996], ["N", 0.8333, 0.1667, 0.4996], ["Ga", 0.0, 0.5, 0.4602], ["Ga", 0.1667, 0.8333, 0.4602], ["Ga", 0.0, 0.0, 0.4602], ["Ga", 0.1667, 0.3333, 0.4602], ["Ga", 0.3333, 0.6667, 0.4602], ["Ga", 0.3333, 0.1667, 0.4602], ["Ga", 0.5, 0.5, 0.4602], ["Ga", 0.6667, 0.8333, 0.4602], ["Ga", 0.5, 0.0, 0.4602], ["Ga", 0.6667, 0.3333, 0.4602], ["Ga", 0.8333, 0.6667, 0.4602], ["Ga", 0.8333, 0.1667, 0.4602], ["N", 0.1667, 0.6667, 0.4473], ["N", 0.3333, 1.0, 0.4473], ["N", 0.1667, 0.1667, 0.4473], ["N", 0.3333, 0.5, 0.4473], ["N", 0.5, 0.8333, 0.4473], ["N", 0.5, 0.3333, 0.4473], ["N", 0.6667, 0.6667, 0.4473], ["N", 0.8333, 1.0, 0.4473], ["N", 0.6667, 0.1667, 0.4473], ["N", 0.8333, 0.5, 0.4473], ["N", 0.0, 0.8333, 0.4473], ["N", 1.0, 0.3333, 0.4473], ["Ga", 0.1667, 0.6667, 0.4079], ["Ga", 0.3333, 1.0, 0.4079], ["Ga", 0.1667, 0.1667, 0.4079], ["Ga", 0.3333, 0.5, 0.4079], ["Ga", 0.5, 0.8333, 0.4079], ["Ga", 0.5, 0.3333, 0.4079], ["Ga", 0.6667, 0.6667, 0.4079], ["Ga", 0.8333, 1.0, 0.4079], ["Ga", 0.6667, 0.1667, 0.4079], ["Ga", 0.8333, 0.5, 0.4079], ["Ga", 0.0, 0.8333, 0.4079], ["Ga", 1.0, 0.3333, 0.4079], ["N", 0.0, 0.5, 0.395], ["N", 0.1667, 0.8333, 0.395], ["N", 0.0, 0.0, 0.395], ["N", 0.1667, 0.3333, 0.395], ["N", 0.3333, 0.6667, 0.395], ["N", 0.3333, 0.1667, 0.395], ["N", 0.5, 0.5, 0.395], ["N", 0.6667, 0.8333, 0.395], ["N", 0.5, 0.0, 0.395], ["N", 0.6667, 0.3333, 0.395], ["N", 0.8333, 0.6667, 0.395], ["N", 0.8333, 0.1667, 0.395], ["Ga", 0.0, 0.5, 0.3556], ["Ga", 0.1667, 0.8333, 0.3556], ["Ga", 0.0, 0.0, 0.3556], ["Ga", 0.1667, 0.3333, 0.3556], ["Ga", 0.3333, 0.6667, 0.3556], ["Ga", 0.3333, 0.1667, 0.3556], ["Ga", 0.5, 0.5, 0.3556], ["Ga", 0.6667, 0.8333, 0.3556], ["Ga", 0.5, 0.0, 0.3556], ["Ga", 0.6667, 0.3333, 0.3556], ["Ga", 0.8333, 0.6667, 0.3556], ["Ga", 0.8333, 0.1667, 0.3556], ["N", 0.1667, 0.6667, 0.3427], ["N", 0.3333, 1.0, 0.3427], ["N", 0.1667, 0.1667, 0.3427], ["N", 0.3333, 0.5, 0.3427], ["N", 0.5, 0.8333, 0.3427], ["N", 0.5, 0.3333, 0.3427], ["N", 0.6667, 0.6667, 0.3427], ["N", 0.8333, 1.0, 0.3427], ["N", 0.6667, 0.1667, 0.3427], ["N", 0.8333, 0.5, 0.3427], ["N", 0.0, 0.8333, 0.3427], ["N", 1.0, 0.3333, 0.3427], ["H", 0.3333, 1.0, 0.3222], ["H", 0.1667, 0.1667, 0.3222], ["H", 0.3333, 0.5, 0.3222], ["H", 0.5, 0.8333, 0.3222], ["H", 0.6667, 0.6667, 0.3222], ["H", 0.6667, 0.1667, 0.3222], ["H", 0.8333, 0.5, 0.3222], ["H", 0.0, 0.8333, 0.3222], ["H", 1.0, 0.3333, 0.3222], ["Ga", 0.0079, 0.5055, 0.9968], ["Ga", 0.1685, 0.8264, 0.9997], ["Ga", 0.9809, 0.977, 0.0016], ["Ga", 0.1504, 0.3141, 0.9966], ["Ga", 0.3581, 0.6751, 0.9992], ["Ga", 0.3332, 0.1647, 0.0008], ["Ga", 0.4953, 0.4924, 0.9975], ["Ga", 0.6527, 0.8259, 0.9989], ["Ga", 0.5042, 0.0088, 0.0086], ["Ga", 0.6704, 0.3456, 0.0002], ["Ga", 0.842, 0.6873, 0.0008], ["Ga", 0.8198, 0.1571, 0.996], ["N", 0.18, 0.6646, 0.0113], ["N", 0.3311, 0.9971, 0.0133], ["N", 0.1576, 0.1527, 0.0119], ["N", 0.3271, 0.4919, 0.0102], ["N", 0.5025, 0.843, 0.0164], ["N", 0.4978, 0.3325, 0.0136], ["N", 0.6606, 0.6615, 0.0119], ["N", 0.8226, 0.995, 0.0122], ["N", 0.6691, 0.1779, 0.0137], ["N", 0.8424, 0.5131, 0.0113], ["N", 0.0123, 0.8325, 0.0161], ["N", 0.9901, 0.3279, 0.0102], ["Ga", 0.1684, 0.6659, 0.0512], ["Ga", 0.3305, 0.9992, 0.0531], ["Ga", 0.1652, 0.1651, 0.0516], ["Ga", 0.3321, 0.498, 0.0508], ["Ga", 0.5001, 0.8325, 0.0544], ["Ga", 0.5002, 0.334, 0.0523], ["Ga", 0.6654, 0.6652, 0.0516], ["Ga", 0.8313, 0.9999, 0.0517], ["Ga", 0.6701, 0.1706, 0.0531], ["Ga", 0.8361, 0.5028, 0.0513], ["Ga", 0.0015, 0.8332, 0.0538], ["Ga", 0.9987, 0.3328, 0.0504], ["N", 0.0, 0.5, 0.0652], ["N", 0.1667, 0.8333, 0.0652], ["N", 0.0, 0.0, 0.0652], ["N", 0.1667, 0.3333, 0.0652], ["N", 0.3333, 0.6667, 0.0652], ["N", 0.3333, 0.1667, 0.0652], ["N", 0.5, 0.5, 0.0652], ["N", 0.6667, 0.8333, 0.0652], ["N", 0.5, 0.0, 0.0652], ["N", 0.6667, 0.3333, 0.0652], ["N", 0.8333, 0.6667, 0.0652], ["N", 0.8333, 0.1667, 0.0652], ["Ga", 0.0, 0.5, 0.1045], ["Ga", 0.1667, 0.8333, 0.1045], ["Ga", 0.0, 0.0, 0.1045], ["Ga", 0.1667, 0.3333, 0.1045], ["Ga", 0.3333, 0.6667, 0.1045], ["Ga", 0.3333, 0.1667, 0.1045], ["Ga", 0.5, 0.5, 0.1045], ["Ga", 0.6667, 0.8333, 0.1045], ["Ga", 0.5, 0.0, 0.1045], ["Ga", 0.6667, 0.3333, 0.1045], ["Ga", 0.8333, 0.6667, 0.1045], ["Ga", 0.8333, 0.1667, 0.1045], ["N", 0.1667, 0.6667, 0.1174], ["N", 0.3333, 1.0, 0.1174], ["N", 0.1667, 0.1667, 0.1174], ["N", 0.3333, 0.5, 0.1174], ["N", 0.5, 0.8333, 0.1174], ["N", 0.5, 0.3333, 0.1174], ["N", 0.6667, 0.6667, 0.1174], ["N", 0.8333, 1.0, 0.1174], ["N", 0.6667, 0.1667, 0.1174], ["N", 0.8333, 0.5, 0.1174], ["N", 0.0, 0.8333, 0.1174], ["N", 1.0, 0.3333, 0.1174], ["Ga", 0.1667, 0.6667, 0.1568], ["Ga", 0.3333, 1.0, 0.1568], ["Ga", 0.1667, 0.1667, 0.1568], ["Ga", 0.3333, 0.5, 0.1568], ["Ga", 0.5, 0.8333, 0.1568], ["Ga", 0.5, 0.3333, 0.1568], ["Ga", 0.6667, 0.6667, 0.1568], ["Ga", 0.8333, 1.0, 0.1568], ["Ga", 0.6667, 0.1667, 0.1568], ["Ga", 0.8333, 0.5, 0.1568], ["Ga", 0.0, 0.8333, 0.1568], ["Ga", 1.0, 0.3333, 0.1568], ["N", 0.0, 0.5, 0.1697], ["N", 0.1667, 0.8333, 0.1697], ["N", 0.0, 0.0, 0.1697], ["N", 0.1667, 0.3333, 0.1697], ["N", 0.3333, 0.6667, 0.1697], ["N", 0.3333, 0.1667, 0.1697], ["N", 0.5, 0.5, 0.1697], ["N", 0.6667, 0.8333, 0.1697], ["N", 0.5, 0.0, 0.1697], ["N", 0.6667, 0.3333, 0.1697], ["N", 0.8333, 0.6667, 0.1697], ["N", 0.8333, 0.1667, 0.1697], ["Ga", 0.0, 0.5, 0.2091], ["Ga", 0.1667, 0.8333, 0.2091], ["Ga", 0.0, 0.0, 0.2091], ["Ga", 0.1667, 0.3333, 0.2091], ["Ga", 0.3333, 0.6667, 0.2091], ["Ga", 0.3333, 0.1667, 0.2091], ["Ga", 0.5, 0.5, 0.2091], ["Ga", 0.6667, 0.8333, 0.2091], ["Ga", 0.5, 0.0, 0.2091], ["Ga", 0.6667, 0.3333, 0.2091], ["Ga", 0.8333, 0.6667, 0.2091], ["Ga", 0.8333, 0.1667, 0.2091], ["N", 0.1667, 0.6667, 0.222], ["N", 0.3333, 1.0, 0.222], ["N", 0.1667, 0.1667, 0.222], ["N", 0.3333, 0.5, 0.222], ["N", 0.5, 0.8333, 0.222], ["N", 0.5, 0.3333, 0.222], ["N", 0.6667, 0.6667, 0.222], ["N", 0.8333, 1.0, 0.222], ["N", 0.6667, 0.1667, 0.222], ["N", 0.8333, 0.5, 0.222], ["N", 0.0, 0.8333, 0.222], ["N", 1.0, 0.3333, 0.222], ["H", 0.3333, 1.0, 0.2425], ["H", 0.1667, 0.1667, 0.2425], ["H", 0.3333, 0.5, 0.2425], ["H", 0.5, 0.8333, 0.2425], ["H", 0.6667, 0.6667, 0.2425], ["H", 0.6667, 0.1667, 0.2425], ["H", 0.8333, 0.5, 0.2425], ["H", 0.0, 0.8333, 0.2425], ["H", 1.0, 0.3333, 0.2425], ["O", 0.6072, 0.7181, 0.728], ["O", 0.1938, 0.8577, 0.9125], ["O", 0.1689, 0.2379, 0.8128], ["O", 0.3537, 0.2642, 0.9155], ["Sr", 0.2426, 0.7147, 0.6264], ["Sr", 0.0432, 0.8637, 0.7494], ["O", 0.1216, 0.2616, 0.9615], ["Sr", 0.0501, 0.836, 0.8749], ["Sr", 0.7113, 0.7116, 0.9379], ["O", 0.0958, 0.197, 0.7379], ["O", 0.3828, 0.8245, 0.7191], ["Sr", 0.3636, 0.6444, 0.7496], ["O", 0.0897, 0.371, 0.8579], ["O", 0.4343, 0.9839, 0.8102], ["O", 0.9203, 0.8711, 0.9112], ["O", 0.8719, 0.0395, 0.6508], ["O", 0.6265, 0.4846, 0.9128], ["O", 0.4331, 0.9208, 0.8747], ["Ta", 0.6371, 0.5086, 0.875], ["O", 0.3431, 0.3404, 0.5895], ["Sr", 0.9577, 0.1885, 0.6962], ["O", 0.5658, 0.1932, 0.9227], ["O", 0.1213, 0.8425, 0.7929], ["Ta", 0.7444, 0.3005, 0.6911], ["O", 0.6752, 0.1091, 0.6987], ["O", 0.0104, 0.5052, 0.6054], ["O", 0.7198, 0.854, 0.6021], ["O", 0.6055, 0.8049, 0.908], ["O", 0.6723, 0.3899, 0.6676], ["Ta", 0.1274, 0.6858, 0.9313], ["O", 0.0334, 0.066, 0.6011], ["Sr", 0.2836, 0.4333, 0.9354], ["O", 0.7225, 0.1465, 0.768], ["O", 0.9938, 0.5723, 0.9049], ["Sr", 0.5163, 0.0743, 0.7384], ["O", 0.3083, 0.126, 0.7519], ["O", 0.3689, 0.3503, 0.7058], ["O", 0.8851, 0.9504, 0.705], ["O", 0.8578, 0.9179, 0.767], ["O", 0.5694, 0.9156, 0.6415], ["Sr", 0.3797, 0.5339, 0.8154], ["Ta", 0.1013, 0.66, 0.7936], ["Ta", 0.9283, 0.848, 0.682], ["O", 0.6397, 0.3216, 0.7213], ["O", 0.0417, 0.0687, 0.8645], ["Ta", 0.7033, 0.743, 0.7602], ["O", 0.482, 0.5144, 0.8612], ["O", 0.3603, 0.4171, 0.7651], ["O", 0.674, 0.3739, 0.9639], ["O", 0.249, 0.6242, 0.7919], ["O", 0.9708, 0.7407, 0.7046], ["O", 0.5694, 0.7156, 0.7858], ["Sr", 0.7559, 0.3838, 0.624], ["O", 0.0631, 0.638, 0.7559], ["O", 0.8689, 0.1161, 0.8261], ["Sr", 0.8151, 0.4164, 0.7581], ["O", 0.937, 0.5024, 0.8047], ["Ta", 0.7408, 0.0014, 0.6253], ["Sr", 0.1146, 0.0027, 0.9402], ["O", 0.7978, 0.1615, 0.6023], ["Sr", 0.0351, 0.3263, 0.6294], ["Sr", 0.5279, 0.9273, 0.9363], ["O", 0.1757, 0.8677, 0.6039], ["Sr", 0.6223, 0.5196, 0.7015], ["Ta", 0.2869, 0.4613, 0.6809], ["Sr", 0.6333, 0.9612, 0.8045], ["Sr", 0.2791, 0.0834, 0.8043], ["O", 0.1571, 0.7057, 0.8385], ["O", 0.1546, 0.8153, 0.963], ["Sr", 0.5794, 0.8584, 0.6915], ["O", 0.4729, 0.5871, 0.6717], ["O", 0.7523, 0.5927, 0.6015], ["Sr", 0.5615, 0.6269, 0.6256], ["O", 0.4827, 0.4596, 0.9605], ["O", 0.0802, 0.9415, 0.6587], ["Ta", 0.0472, 0.202, 0.8418], ["O", 0.2206, 0.4764, 0.7145], ["O", 0.7776, 0.7317, 0.6602], ["O", 0.9111, 0.3949, 0.7114], ["O", 0.5099, 0.7433, 0.9709], ["Sr", 0.7947, 0.9009, 0.8783], ["O", 0.2664, 0.9928, 0.8483], ["Sr", 0.9435, 0.1663, 0.7756], ["Sr", 0.9458, 0.4834, 0.8546], ["Ta", 0.3444, 0.8686, 0.8407], ["Sr", 0.2321, 0.1376, 0.6302], ["Sr", 0.4275, 0.1375, 0.8822], ["O", 0.7696, 0.6207, 0.7574], ["Sr", 0.8229, 0.3312, 0.9365], ["O", 0.7965, 0.6705, 0.864], ["O", 0.0229, 0.5273, 0.9595], ["O", 0.3677, 0.1595, 0.9645], ["Ta", 0.2877, 0.2769, 0.7398], ["O", 0.4491, 0.7672, 0.8358], ["O", 0.1868, 0.2916, 0.6611], ["Sr", 0.1214, 0.6328, 0.707], ["O", 0.5247, 0.187, 0.589], ["O", 0.6501, 0.3594, 0.8619], ["O", 0.2787, 0.6581, 0.9257], ["O", 0.7423, 0.1115, 0.9623], ["Sr", 0.9411, 0.8233, 0.6176], ["O", 0.8786, 0.8361, 0.9738], ["O", 0.3774, 0.649, 0.6009], ["Sr", 0.407, 0.681, 0.8822], ["O", 0.8514, 0.2933, 0.6588], ["O", 0.1991, 0.5487, 0.6627], ["Ta", 0.4985, 0.3014, 0.9407]]}, "structure_after_r2scan": {"lattice_angstrom": [[9.567, 5.524, 0.0], [-9.567, 5.524, 0.0], [0.0, 0.0, 49.684]], "sites_fractional": [["Ga", 0.0062, 0.5043, 0.5681], ["Ga", 0.1655, 0.8436, 0.5675], ["Ga", 0.0097, 0.0166, 0.5652], ["Ga", 0.19, 0.3347, 0.5631], ["Ga", 0.34, 0.6733, 0.5664], ["Ga", 0.3494, 0.1883, 0.5646], ["Ga", 0.4859, 0.4907, 0.5626], ["Ga", 0.6718, 0.8466, 0.5661], ["Ga", 0.5048, 0.0279, 0.5648], ["Ga", 0.6553, 0.3202, 0.5614], ["Ga", 0.813, 0.6489, 0.5663], ["Ga", 0.8373, 0.1692, 0.5646], ["N", 0.1695, 0.6748, 0.5541], ["N", 0.3312, 0.0085, 0.5523], ["N", 0.1746, 0.167, 0.5494], ["N", 0.3343, 0.5102, 0.5496], ["N", 0.5042, 0.8503, 0.5546], ["N", 0.5078, 0.3437, 0.5483], ["N", 0.6556, 0.6687, 0.5533], ["N", 0.8384, 0.0052, 0.5517], ["N", 0.6771, 0.1691, 0.5491], ["N", 0.8319, 0.4923, 0.5533], ["N", 0.9884, 0.8303, 0.5549], ["N", 0.0127, 0.3365, 0.5549], ["Ga", 0.1673, 0.6682, 0.514], ["Ga", 0.3323, 0.0006, 0.513], ["Ga", 0.1673, 0.1661, 0.5114], ["Ga", 0.3333, 0.5016, 0.5113], ["Ga", 0.5006, 0.836, 0.5138], ["Ga", 0.5001, 0.334, 0.5104], ["Ga", 0.6651, 0.6672, 0.5132], ["Ga", 0.8341, 0.0006, 0.5126], ["Ga", 0.6678, 0.1661, 0.511], ["Ga", 0.8339, 0.4992, 0.5132], ["Ga", 0.9983, 0.833, 0.5142], ["Ga", 0.0021, 0.3343, 0.5137], ["N", 0.0, 0.5, 0.4996], ["N", 0.1667, 0.8333, 0.4996], ["N", 0.0, 0.0, 0.4996], ["N", 0.1667, 0.3333, 0.4996], ["N", 0.3333, 0.6667, 0.4996], ["N", 0.3333, 0.1667, 0.4996], ["N", 0.5, 0.5, 0.4996], ["N", 0.6667, 0.8333, 0.4996], ["N", 0.5, 0.0, 0.4996], ["N", 0.6667, 0.3333, 0.4996], ["N", 0.8333, 0.6667, 0.4996], ["N", 0.8333, 0.1667, 0.4996], ["Ga", 0.0, 0.5, 0.4602], ["Ga", 0.1667, 0.8333, 0.4602], ["Ga", 0.0, 0.0, 0.4602], ["Ga", 0.1667, 0.3333, 0.4602], ["Ga", 0.3333, 0.6667, 0.4602], ["Ga", 0.3333, 0.1667, 0.4602], ["Ga", 0.5, 0.5, 0.4602], ["Ga", 0.6667, 0.8333, 0.4602], ["Ga", 0.5, 0.0, 0.4602], ["Ga", 0.6667, 0.3333, 0.4602], ["Ga", 0.8333, 0.6667, 0.4602], ["Ga", 0.8333, 0.1667, 0.4602], ["N", 0.1667, 0.6667, 0.4473], ["N", 0.3333, 1.0, 0.4473], ["N", 0.1667, 0.1667, 0.4473], ["N", 0.3333, 0.5, 0.4473], ["N", 0.5, 0.8333, 0.4473], ["N", 0.5, 0.3333, 0.4473], ["N", 0.6667, 0.6667, 0.4473], ["N", 0.8333, 1.0, 0.4473], ["N", 0.6667, 0.1667, 0.4473], ["N", 0.8333, 0.5, 0.4473], ["N", 0.0, 0.8333, 0.4473], ["N", 1.0, 0.3333, 0.4473], ["Ga", 0.1667, 0.6667, 0.4079], ["Ga", 0.3333, 1.0, 0.4079], ["Ga", 0.1667, 0.1667, 0.4079], ["Ga", 0.3333, 0.5, 0.4079], ["Ga", 0.5, 0.8333, 0.4079], ["Ga", 0.5, 0.3333, 0.4079], ["Ga", 0.6667, 0.6667, 0.4079], ["Ga", 0.8333, 1.0, 0.4079], ["Ga", 0.6667, 0.1667, 0.4079], ["Ga", 0.8333, 0.5, 0.4079], ["Ga", 0.0, 0.8333, 0.4079], ["Ga", 1.0, 0.3333, 0.4079], ["N", 0.0, 0.5, 0.395], ["N", 0.1667, 0.8333, 0.395], ["N", 0.0, 0.0, 0.395], ["N", 0.1667, 0.3333, 0.395], ["N", 0.3333, 0.6667, 0.395], ["N", 0.3333, 0.1667, 0.395], ["N", 0.5, 0.5, 0.395], ["N", 0.6667, 0.8333, 0.395], ["N", 0.5, 0.0, 0.395], ["N", 0.6667, 0.3333, 0.395], ["N", 0.8333, 0.6667, 0.395], ["N", 0.8333, 0.1667, 0.395], ["Ga", 0.0, 0.5, 0.3556], ["Ga", 0.1667, 0.8333, 0.3556], ["Ga", 0.0, 0.0, 0.3556], ["Ga", 0.1667, 0.3333, 0.3556], ["Ga", 0.3333, 0.6667, 0.3556], ["Ga", 0.3333, 0.1667, 0.3556], ["Ga", 0.5, 0.5, 0.3556], ["Ga", 0.6667, 0.8333, 0.3556], ["Ga", 0.5, 0.0, 0.3556], ["Ga", 0.6667, 0.3333, 0.3556], ["Ga", 0.8333, 0.6667, 0.3556], ["Ga", 0.8333, 0.1667, 0.3556], ["N", 0.1667, 0.6667, 0.3427], ["N", 0.3333, 1.0, 0.3427], ["N", 0.1667, 0.1667, 0.3427], ["N", 0.3333, 0.5, 0.3427], ["N", 0.5, 0.8333, 0.3427], ["N", 0.5, 0.3333, 0.3427], ["N", 0.6667, 0.6667, 0.3427], ["N", 0.8333, 1.0, 0.3427], ["N", 0.6667, 0.1667, 0.3427], ["N", 0.8333, 0.5, 0.3427], ["N", 0.0, 0.8333, 0.3427], ["N", 1.0, 0.3333, 0.3427], ["H", 0.3333, 1.0, 0.3222], ["H", 0.1667, 0.1667, 0.3222], ["H", 0.3333, 0.5, 0.3222], ["H", 0.5, 0.8333, 0.3222], ["H", 0.6667, 0.6667, 0.3222], ["H", 0.6667, 0.1667, 0.3222], ["H", 0.8333, 0.5, 0.3222], ["H", 0.0, 0.8333, 0.3222], ["H", 1.0, 0.3333, 0.3222], ["Ga", 0.0086, 0.5063, 0.9968], ["Ga", 0.1679, 0.8269, 0.9999], ["Ga", 0.9816, 0.978, 0.0015], ["Ga", 0.1521, 0.3161, 0.9967], ["Ga", 0.3588, 0.6758, 0.9994], ["Ga", 0.3333, 0.1645, 0.0009], ["Ga", 0.4953, 0.4912, 0.9975], ["Ga", 0.6539, 0.8259, 0.9992], ["Ga", 0.5042, 0.0083, 0.0085], ["Ga", 0.6701, 0.3446, 0.0], ["Ga", 0.8422, 0.6873, 0.0007], ["Ga", 0.8222, 0.1588, 0.9961], ["N", 0.1803, 0.6655, 0.0113], ["N", 0.331, 0.9968, 0.0135], ["N", 0.1583, 0.1536, 0.0118], ["N", 0.3285, 0.493, 0.0103], ["N", 0.5032, 0.8429, 0.0165], ["N", 0.4984, 0.332, 0.0136], ["N", 0.6608, 0.6612, 0.012], ["N", 0.8235, 0.9956, 0.0122], ["N", 0.6696, 0.1773, 0.0136], ["N", 0.8423, 0.5129, 0.0111], ["N", 0.0114, 0.8328, 0.0161], ["N", 0.9918, 0.3295, 0.0104], ["Ga", 0.1686, 0.666, 0.0511], ["Ga", 0.3306, 0.9991, 0.0531], ["Ga", 0.1651, 0.1651, 0.0515], ["Ga", 0.3322, 0.4981, 0.0507], ["Ga", 0.5001, 0.8327, 0.0544], ["Ga", 0.5003, 0.334, 0.0522], ["Ga", 0.6653, 0.6651, 0.0516], ["Ga", 0.8313, 1.0, 0.0517], ["Ga", 0.6701, 0.1706, 0.0529], ["Ga", 0.8359, 0.5029, 0.0511], ["Ga", 0.0014, 0.8333, 0.0538], ["Ga", 0.9987, 0.3329, 0.0504], ["N", 0.0, 0.5, 0.0652], ["N", 0.1667, 0.8333, 0.0652], ["N", 0.0, 0.0, 0.0652], ["N", 0.1667, 0.3333, 0.0652], ["N", 0.3333, 0.6667, 0.0652], ["N", 0.3333, 0.1667, 0.0652], ["N", 0.5, 0.5, 0.0652], ["N", 0.6667, 0.8333, 0.0652], ["N", 0.5, 0.0, 0.0652], ["N", 0.6667, 0.3333, 0.0652], ["N", 0.8333, 0.6667, 0.0652], ["N", 0.8333, 0.1667, 0.0652], ["Ga", 0.0, 0.5, 0.1045], ["Ga", 0.1667, 0.8333, 0.1045], ["Ga", 0.0, 0.0, 0.1045], ["Ga", 0.1667, 0.3333, 0.1045], ["Ga", 0.3333, 0.6667, 0.1045], ["Ga", 0.3333, 0.1667, 0.1045], ["Ga", 0.5, 0.5, 0.1045], ["Ga", 0.6667, 0.8333, 0.1045], ["Ga", 0.5, 0.0, 0.1045], ["Ga", 0.6667, 0.3333, 0.1045], ["Ga", 0.8333, 0.6667, 0.1045], ["Ga", 0.8333, 0.1667, 0.1045], ["N", 0.1667, 0.6667, 0.1174], ["N", 0.3333, 1.0, 0.1174], ["N", 0.1667, 0.1667, 0.1174], ["N", 0.3333, 0.5, 0.1174], ["N", 0.5, 0.8333, 0.1174], ["N", 0.5, 0.3333, 0.1174], ["N", 0.6667, 0.6667, 0.1174], ["N", 0.8333, 1.0, 0.1174], ["N", 0.6667, 0.1667, 0.1174], ["N", 0.8333, 0.5, 0.1174], ["N", 0.0, 0.8333, 0.1174], ["N", 1.0, 0.3333, 0.1174], ["Ga", 0.1667, 0.6667, 0.1568], ["Ga", 0.3333, 1.0, 0.1568], ["Ga", 0.1667, 0.1667, 0.1568], ["Ga", 0.3333, 0.5, 0.1568], ["Ga", 0.5, 0.8333, 0.1568], ["Ga", 0.5, 0.3333, 0.1568], ["Ga", 0.6667, 0.6667, 0.1568], ["Ga", 0.8333, 1.0, 0.1568], ["Ga", 0.6667, 0.1667, 0.1568], ["Ga", 0.8333, 0.5, 0.1568], ["Ga", 0.0, 0.8333, 0.1568], ["Ga", 1.0, 0.3333, 0.1568], ["N", 0.0, 0.5, 0.1697], ["N", 0.1667, 0.8333, 0.1697], ["N", 0.0, 0.0, 0.1697], ["N", 0.1667, 0.3333, 0.1697], ["N", 0.3333, 0.6667, 0.1697], ["N", 0.3333, 0.1667, 0.1697], ["N", 0.5, 0.5, 0.1697], ["N", 0.6667, 0.8333, 0.1697], ["N", 0.5, 0.0, 0.1697], ["N", 0.6667, 0.3333, 0.1697], ["N", 0.8333, 0.6667, 0.1697], ["N", 0.8333, 0.1667, 0.1697], ["Ga", 0.0, 0.5, 0.2091], ["Ga", 0.1667, 0.8333, 0.2091], ["Ga", 0.0, 0.0, 0.2091], ["Ga", 0.1667, 0.3333, 0.2091], ["Ga", 0.3333, 0.6667, 0.2091], ["Ga", 0.3333, 0.1667, 0.2091], ["Ga", 0.5, 0.5, 0.2091], ["Ga", 0.6667, 0.8333, 0.2091], ["Ga", 0.5, 0.0, 0.2091], ["Ga", 0.6667, 0.3333, 0.2091], ["Ga", 0.8333, 0.6667, 0.2091], ["Ga", 0.8333, 0.1667, 0.2091], ["N", 0.1667, 0.6667, 0.222], ["N", 0.3333, 1.0, 0.222], ["N", 0.1667, 0.1667, 0.222], ["N", 0.3333, 0.5, 0.222], ["N", 0.5, 0.8333, 0.222], ["N", 0.5, 0.3333, 0.222], ["N", 0.6667, 0.6667, 0.222], ["N", 0.8333, 1.0, 0.222], ["N", 0.6667, 0.1667, 0.222], ["N", 0.8333, 0.5, 0.222], ["N", 0.0, 0.8333, 0.222], ["N", 1.0, 0.3333, 0.222], ["H", 0.3333, 1.0, 0.2425], ["H", 0.1667, 0.1667, 0.2425], ["H", 0.3333, 0.5, 0.2425], ["H", 0.5, 0.8333, 0.2425], ["H", 0.6667, 0.6667, 0.2425], ["H", 0.6667, 0.1667, 0.2425], ["H", 0.8333, 0.5, 0.2425], ["H", 0.0, 0.8333, 0.2425], ["H", 1.0, 0.3333, 0.2425], ["O", 0.5904, 0.6945, 0.7267], ["O", 0.1978, 0.8625, 0.9127], ["O", 0.1458, 0.2206, 0.8128], ["O", 0.345, 0.2533, 0.9161], ["Sr", 0.2133, 0.7026, 0.6269], ["Sr", 0.0258, 0.8376, 0.7456], ["O", 0.1243, 0.2655, 0.9616], ["Sr", 0.0394, 0.8133, 0.8759], ["Sr", 0.7075, 0.7073, 0.9379], ["O", 0.0811, 0.1751, 0.7372], ["O", 0.3588, 0.7939, 0.7191], ["Sr", 0.3455, 0.6149, 0.7492], ["O", 0.0302, 0.3323, 0.8573], ["O", 0.4113, 0.9598, 0.8071], ["O", 0.9128, 0.8565, 0.9109], ["O", 0.853, 0.9889, 0.6524], ["O", 0.6174, 0.475, 0.9129], ["O", 0.4191, 0.9071, 0.8712], ["Ta", 0.617, 0.4907, 0.8751], ["O", 0.3397, 0.339, 0.5893], ["Sr", 0.946, 0.1488, 0.6944], ["O", 0.5608, 0.1856, 0.9224], ["O", 0.1033, 0.8193, 0.7899], ["Ta", 0.7243, 0.2594, 0.6902], ["O", 0.659, 0.0699, 0.6987], ["O", 0.0051, 0.5004, 0.6052], ["O", 0.7117, 0.8777, 0.6039], ["O", 0.6054, 0.8061, 0.9076], ["O", 0.6679, 0.3584, 0.6662], ["Ta", 0.129, 0.6891, 0.9318], ["O", 0.0433, 0.078, 0.6007], ["Sr", 0.2846, 0.4312, 0.9345], ["O", 0.7056, 0.1167, 0.7676], ["O", 0.9945, 0.5795, 0.9054], ["Sr", 0.4956, 0.0411, 0.7386], ["O", 0.2919, 0.1018, 0.7501], ["O", 0.3582, 0.3243, 0.7039], ["O", 0.9061, 0.9222, 0.7073], ["O", 0.8395, 0.8785, 0.7661], ["O", 0.5601, 0.9202, 0.6437], ["Sr", 0.3572, 0.5102, 0.8149], ["Ta", 0.0798, 0.6363, 0.7918], ["Ta", 0.9205, 0.8157, 0.6805], ["O", 0.6263, 0.2853, 0.7193], ["O", 0.032, 0.0573, 0.8654], ["Ta", 0.6822, 0.707, 0.7588], ["O", 0.4658, 0.5062, 0.8624], ["O", 0.3457, 0.389, 0.7642], ["O", 0.6713, 0.3685, 0.9636], ["O", 0.2258, 0.5977, 0.7906], ["O", 0.9544, 0.6972, 0.7013], ["O", 0.5491, 0.6837, 0.7845], ["Sr", 0.7506, 0.3752, 0.622], ["O", 0.0383, 0.6051, 0.7542], ["O", 0.8422, 0.0649, 0.8256], ["Sr", 0.7966, 0.3845, 0.7574], ["O", 0.9126, 0.483, 0.8035], ["Ta", 0.7388, 0.0264, 0.6313], ["Sr", 0.1081, 0.002, 0.9392], ["O", 0.8045, 0.1649, 0.6015], ["Sr", 0.0461, 0.3192, 0.6251], ["Sr", 0.5382, 0.9324, 0.9369], ["O", 0.1702, 0.8733, 0.6039], ["Sr", 0.6151, 0.4948, 0.6989], ["Ta", 0.2745, 0.4326, 0.6794], ["Sr", 0.6094, 0.9286, 0.8033], ["Sr", 0.2552, 0.0616, 0.8024], ["O", 0.1347, 0.686, 0.8364], ["O", 0.15, 0.815, 0.9633], ["Sr", 0.5449, 0.8216, 0.6906], ["O", 0.4592, 0.5623, 0.6701], ["O", 0.75, 0.5992, 0.6014], ["Sr", 0.5567, 0.6418, 0.6252], ["O", 0.4806, 0.4551, 0.9605], ["O", 0.0729, 0.908, 0.6572], ["Ta", 0.0184, 0.1751, 0.8413], ["O", 0.2116, 0.4492, 0.7132], ["O", 0.7595, 0.7012, 0.6608], ["O", 0.898, 0.3556, 0.7068], ["O", 0.5136, 0.746, 0.9709], ["Sr", 0.7874, 0.8819, 0.8767], ["O", 0.2465, 0.9725, 0.8465], ["Sr", 0.9224, 0.1253, 0.7745], ["Sr", 0.9141, 0.4679, 0.8525], ["Ta", 0.3232, 0.8491, 0.8379], ["Sr", 0.2341, 0.1118, 0.6293], ["Sr", 0.4028, 0.1109, 0.8828], ["O", 0.738, 0.577, 0.7542], ["Sr", 0.8247, 0.3329, 0.9357], ["O", 0.7823, 0.6453, 0.8639], ["O", 0.0231, 0.528, 0.9596], ["O", 0.3662, 0.1552, 0.9648], ["Ta", 0.2731, 0.2535, 0.7381], ["O", 0.4235, 0.7427, 0.834], ["O", 0.1723, 0.2627, 0.6599], ["Sr", 0.1055, 0.5977, 0.7059], ["O", 0.5314, 0.1907, 0.5899], ["O", 0.6214, 0.3377, 0.8619], ["O", 0.2795, 0.66, 0.9264], ["O", 0.751, 0.1165, 0.962], ["Sr", 0.9193, 0.8359, 0.6173], ["O", 0.8776, 0.8362, 0.9737], ["O", 0.3601, 0.6475, 0.602], ["Sr", 0.404, 0.6852, 0.882], ["O", 0.8188, 0.2244, 0.6537], ["O", 0.1849, 0.5205, 0.6614], ["Ta", 0.4947, 0.2944, 0.9405]]}, "definitions": "The barrier for holes is the channel's valence edge less the insulator's, and that for electrons is the insulator's conduction edge less the channel's. By our own rule, the glass's valence edge passes over one filled level for every 20 anions, which in oxides usually puts it 0.2 to 0.7 eV under the highest, and with nitrogen can put it further. Its conduction edge passes over up to as many empty levels that are spread over fewer than ten atoms.", "run_times": ["r²SCAN and HSE06 on the channel's crystal (4 atoms): 11 s on 16 vCPUs (Intel Xeon).", "melt, quench and vibrations of the glass with PET-MAD, 6 runs (98 atoms): 1,728 to 2,597 s each on 4 vCPUs (AMD EPYC).", "r²SCAN relaxation of the glass in the DFT code, 6 runs (98 atoms): 330 to 1,029 s each on 16 vCPUs (AMD EPYC, Intel Xeon).", "levels of the glass in the DFT code, once with HSE06 and twice with dielectric-dependent PBE0, 6 runs (98 atoms): 235 to 674 s each on 16 vCPUs (AMD EPYC, Intel Xeon).", "melt and quench of the insulator on the channel with PET-MAD, 10 runs (275 atoms): 789 to 1,311 s each on 16 vCPUs (AMD EPYC, Intel Xeon).", "r²SCAN relaxation of the stack in the DFT code, 10 runs (365 atoms): 543 to 1,042 s each on 16 vCPUs (AMD EPYC, Intel Xeon)."]}